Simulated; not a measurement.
{"formula": "TiO", "space_group": "Cm", "property": "orbital make-up of the electronic states", "method": {"name": "r²SCAN+U (U = 1.4 eV on Ti), with Löwdin's projections of the states", "program": "our DFT code", "known_error": "In our tests on eleven compounds of Cr to Ni, VASP's U, which acts on other orbitals than our DFT code's, gave the d states 1 to 9 points more of the valence edge, in one made the lowest empty state another band's, and moved the d states' centre up by up to 0.4 eV and the anion's p down by up to 0.6 in the five where those were compared, while another choice of orbitals often changes a share by 10 to 60% of itself."}, "notes": ["Our DFT code projects the states on free atoms' orbitals, made orthogonal by Löwdin's method, and our own script averages over energy, so counts and shares are approximate.", "A shell's centre is the mean energy of the middle 80% of its filled states, over all its element's atoms, and its marks are the means around their 10% and 90% points. Its count includes its share of the bonds, so a formally empty shell has one too.", "What a shell has below the lowest energy that is counted, as in the 2s bands of N, O and F, is left out, so its count can be short.", "Energies are from the Fermi level, and states are counted down to −12 eV. A shell may have gaps between its marks, so its centre is a mean and needn't be a level. Weight in a distant band can pull a mark far out, and the centre too.", "The U lowers the filled states of the shell that it acts on and raises the empty ones, so these figures depend on its size.", "Densities of states are of both spins, and are converged to about 5%, except beside narrow peaks and in dips. Those at the Fermi level are averaged over about 0.1 eV, so beside a steep edge they take in its tail.", "The rest of the states lies in shells that aren't named, such as most elements' outer s, or in no orbital, as between the atoms. Most metals' empty p shells aren't projected on, so their neighbours' counts and shares take in part of that weight.", "The remaining notes are on the crystal's structure and ground state.", "r²SCAN+U can choose the wrong magnetic order, or give one to a crystal that really has none.", "A U can give moments to a compound with one d electron that really has none, as it does the metal SrVO₃, and VO₂, whose ions really pair."], "caution": "The crystal's structure or ground state is in some doubt; see the notes after the results.", "structure": {"cell": {"a": 9.473, "b": 4.211, "c": 8.57, "beta": 116.15}, "sites": [["Ti", "2a", 0, 0, 0], ["Ti", "2a", 0.0023, 0, 0.4845], ["Ti", "2a", 0.2261, 0, 0.3586], ["Ti", "2a", 0.4974, 0, 0.2348], ["Ti", "2a", 0.5133, 0, 0.7491], ["Ti", "2a", 0.7434, 0, 0.6395], ["Ti", "2a", 0.777, 0, 0.1262], ["O", "2a", 0.2552, 0, 0.1277], ["O", "2a", 0.2589, 0, 0.6162], ["O", "2a", 0.4908, 0, 0.4843], ["O", "2a", 0.5209, 0, 1.0055], ["O", "2a", 0.7523, 0, 0.8742], ["O", "2a", 0.7453, 0, 0.3732], ["O", "2a", 0.987, 0, 0.7361]], "relaxed_in": "r²SCAN+U (U = 1.4 eV on Ti)", "starting_structure": "a calculated one from the Open Quantum Materials Database"}, "values": {"filled_shells": {"Ti 3d": {"electrons_per_atom": 2.5, "centre_eV": -2.77, "lower_mark_eV": -7.3, "upper_mark_eV": -0.5}, "O 2p": {"electrons_per_atom": 5.0, "centre_eV": -6.53, "lower_mark_eV": -8.0, "upper_mark_eV": -5.0}}, "states_at_the_fermi_level_per_eV_per_atom": 0.11, "mean_states_per_eV_per_atom_in_ranges_from_the_fermi_level": {"−1.5 to 0 eV": 0.46, "−0.3 to 0 eV": 0.18, "0 to 0.3 eV": 0.11, "0 to 1.5 eV": 0.44}, "shares_at_the_fermi_level_percent": {"Ti 3d": 90, "O 2p": 9, "the rest": 2}, "states_at_the_fermi_level_per_eV_per_atom_of_its_element": {"Ti 3d": 0.19, "O 2p": 0.018}}, "ground_state": {"method": "r²SCAN+U", "program": "our DFT code", "energy_above_hull_meV_per_atom": 68, "magnetic_order": "ferrimagnetic"}, "notes_on_the_results": {"notes": ["Within 1.5 eV of the Fermi level the density of states, per eV and atom and averaged over about 0.1 eV, is highest (0.82) at the upper end of that range. Within 1.5 eV of the Fermi level it is lowest (0.11) at +0.05 eV.", "The remaining notes are on the crystal's structure and ground state.", "Another structure of this formula, one from the Materials Project in space group P-62m, lies 56 meV per atom below the crystal.", "The lowest calculated mixture of competing phases rests on the fitted energy of Ti, with which that metal's compounds are usually off by 0.1 eV for each of its atoms, and seldom by over 0.3. Alloys and other metal-rich compounds of Ti are left out in r²SCAN+U, and one of them might lower the mixture.", "The electrons with a U may settle in several states, and this is the lowest that a search found in this cell.", "The crystal comes out as a metal with its U, which suits insulators: a U favours moments, and an order of charges or orbitals that would open a gap can be missed."]}, "run_times": {"this_property": ["Our DFT code, r²SCAN+U single point with density of states (14 atoms, 10×10×10 k-mesh, 17×17×17 k-mesh for the density of states, spin-polarised): 9.8 min on 16 vCPUs (Intel Xeon)."]}}